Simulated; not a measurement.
{"formula": "Sr2PdGa3Al4", "space_group": "P-4m2", "property": "electric field gradients and quadrupole couplings", "method": {"name": "r²SCAN", "program": "our DFT code", "known_error": "In our tests on 74 crystals, 83 quadrupole couplings of various elements lay typically 10% from the measured ones, and within 25% four times in five, though small ones can be far off."}, "notes": ["The gradients are for atoms at rest. Vzz is the tensor's principal value of largest size. A coupling is the size of eQVzz/h, for the isotope's tabulated quadrupole moment Q (Stone, IAEA, INDC(NDS)-0833, 2021). A site's number counts its element's sites in the structure's order.", "The gradient at Pd is what is left of large parts that cancel. In our repeats of gradients over 0.3 × 10²¹ V/m² that passed our other checks, our DFT code's and VASP's sizes differed by over a quarter at 3 of 36 sites of Pd and 12 of 55 of Pt."], "caution": "Some of these results are doubtful; see the notes after them.", "values": {"sites": {"Sr": {"Vzz_1e21_V_per_m2": -2.17, "asymmetry": 0.29, "isotope": "87Sr", "quadrupole_coupling_size_MHz": 16.0, "highest_NQR_line_MHz": 2.65}, "Pd": {"Vzz_1e21_V_per_m2": -2.95, "asymmetry": 0.0, "isotope": "105Pd", "quadrupole_coupling_size_MHz": 47.1, "highest_NQR_line_MHz": 14.1}, "Ga1": {"Vzz_1e21_V_per_m2": -5.6, "asymmetry": 0.0, "isotope": "69Ga", "quadrupole_coupling_size_MHz": 23.1, "highest_NQR_line_MHz": 11.6}, "Ga2": {"Vzz_1e21_V_per_m2": -1.8, "asymmetry": 0.16, "isotope": "69Ga", "quadrupole_coupling_size_MHz": 7.44, "highest_NQR_line_MHz": 3.73}, "Al1": {"Vzz_1e21_V_per_m2": -1.42, "asymmetry": 0.0, "Vzz_axis": "along c", "isotope": "27Al", "quadrupole_coupling_size_MHz": 5.02, "highest_NQR_line_MHz": 1.51}, "Al2": {"Vzz_1e21_V_per_m2": -1.42, "asymmetry": 0.0, "Vzz_axis": "along c", "isotope": "27Al", "quadrupole_coupling_size_MHz": 5.03, "highest_NQR_line_MHz": 1.51}, "Al3": {"Vzz_1e21_V_per_m2": -0.8, "asymmetry": 0.42, "Vzz_axis": "at right angles to c", "isotope": "27Al", "quadrupole_coupling_size_MHz": 2.84, "highest_NQR_line_MHz": 0.824}}}, "structure": {"cell": {"a": 4.343, "c": 10.988}, "sites": [["Sr", "2g", 0, 0.5, 0.2454], ["Pd", "1a", 0, 0, 0], ["Ga", "1b", 0.5, 0.5, 0], ["Ga", "2g", 0, 0.5, 0.6396], ["Al", "1c", 0.5, 0.5, 0.5], ["Al", "1d", 0, 0, 0.5], ["Al", "2g", 0, 0.5, 0.8781]], "relaxed_in": "r²SCAN", "starting_structure": "a calculated one from the Alexandria database"}, "ground_state": {"method": "r²SCAN", "program": "our DFT code", "energy_above_hull_meV_per_atom": 56, "magnetic_order": "none"}, "notes_on_the_results": {"notes": ["By Löwdin's projections, Al1's p orbital along the axis of Vzz holds 0.73 electrons, and the two across it 0.62 each on average; Al2's p orbital along the axis of Vzz holds 0.72 electrons, and the two across it 0.62 each on average; Al3's p orbital along the axis of Vzz holds 0.78 electrons, and the two across it 0.68 each on average. These counts move charge from anions to cations, so they compare only between sites with like neighbours, and to about 0.03 electron. In our tests an imbalance of under 0.2 electron followed the gradient poorly.", "At Sr, Pd, Ga1 and Ga2, a coarser mesh of k-points may change the gradient by up to a quarter, or by 0.04 × 10²¹ V/m² where it is small."]}, "run_times": {"this_property": ["Our DFT code, r²SCAN single point with electric field gradients, 2 runs (10 atoms): 11 s (1,960 k-points) and 12 s (968 k-points) on 16 vCPUs (AMD EPYC).", "Our DFT code, r²SCAN single point (10 atoms, 432 k-points): 26 s on 4 vCPUs (AMD EPYC).", "Together these used 7.9 vCPU-minutes."]}}